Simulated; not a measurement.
{"formula": "Fe2Pd3", "space_group": "Cmcm", "property": "magnetic ground state among collinear orders", "method": {"name": "r²SCAN", "program": "our DFT code", "known_error": "On metals of V to Ni other than oxides and halides in our tests, it told rightly whether a magnet has a net moment or is an antiferromagnet in 82 of 96, made strong magnets' net moments 14% too large on average, and gave moments to 13 of 22 that have no magnetic order. Its competing phases and elements may have used one too. Put on one zero, their energies agreed within 0.13 meV per atom in nine of ten, but about one magnetic run in fifty ended in another state."}, "notes": ["The moments are spins alone, and a site's is that within a sphere whose radius is about 0.4 of its atom's shortest bond.", "A label such as Pd1 counts that element's sites, in the structure's order.", "Moments that are too large can reverse the polarisation's sign, as they do in iron.", "r²SCAN puts the magnetic metals Cr, Fe and Co too low in energy beside many of their compounds, so one that has been made can seem unstable, most of all where that element is among its competing phases.", "In our tests r²SCAN made most magnetic metals' net moments too large, a few by over half. A weak moment can be several times too large, and even a large one may not be real."], "caution": "Some of these results are doubtful; see the notes after them.", "values": {"magnetic_order": "ferromagnetic", "kind_of_order_is_decided_in_this_method": true, "net_moment_μB_per_formula_unit": 7.55, "magnetisation_T": 1.24, "site_moments_μB": {"Fe": 3.42, "Pd1": 0.35, "Pd2": 0.32}, "spin_polarisation_at_fermi_level_percent": -49, "list_of_orders": [{"order": "parallel spins", "energy_meV_per_magnetic_atom": 0}, {"order": "spins opposed in all of the Fe–Fe pairs at 2.90 Å, none at 2.92 Å and none at 4.71 Å", "energy_meV_per_magnetic_atom": 42}, {"order": "spins opposed in none of the Fe–Fe pairs at 2.90 Å, none at 2.92 Å and all at 4.71 Å", "energy_meV_per_magnetic_atom": 57}, {"order": "spins opposed in all of the Fe–Fe pairs at 2.90 Å, none at 2.92 Å and all at 4.71 Å", "energy_meV_per_magnetic_atom": 78}]}, "structure": {"cell": {"a": 14.095, "b": 4.524, "c": 4.443}, "sites": [["Fe", "8g", 0.1031, 0.2101, 0.25], ["Pd", "4c", 0, 0.7051, 0.25], ["Pd", "8g", 0.1937, 0.7061, 0.25]], "relaxed_in": "r²SCAN", "starting_structure": "a calculated one from the Alexandria database"}, "ground_state": {"method": "r²SCAN", "program": "our DFT code", "energy_above_hull_meV_per_atom": 32}, "repeats": [{"of": "relaxation and ground state", "report": ["It gave no result. It was stopped before it finished."], "run_times": {"this_calculation": ["VASP, r²SCAN single point, 2 runs (10 atoms, light settings): 5.6 min (36 k-points, spin-polarised) and 9.8 min (216 k-points) on 4 vCPUs.", "VASP, r²SCAN single point, 20 runs (spin-polarised): from 4.3 min (10 atoms, 216 k-points, light settings) to 2.4 h (20 atoms, 120 k-points, light settings) on 16 vCPUs, summing to 10 h.", "The learned potential PET-OMat, finite-difference Hessian to precondition DFT's relaxation, 8 runs: from 8 s (10 atoms) to 11 s (20 atoms) on 4 vCPUs, summing to 81 s.", "VASP, r²SCAN relaxation, 3 runs (spin-polarised): from 32 min (10 atoms, 336 k-points, 4 steps) to 4.1 h (20 atoms, 72 k-points, 7 steps) on 16 vCPUs, summing to 5.5 h.", "VASP, r²SCAN relaxation, 5 runs (20 atoms, spin-polarised): from 1.8 h (160 k-points, 3 steps) to 6.4 h (80 k-points, 17 steps) on 32 vCPUs (AMD EPYC), summing to 23 h.", "Together these used 995 vCPU-hours."]}}], "notes_on_the_results": {"notes": ["By their coarse meshes of k-points, the list's energies can be several meV off.", "The polarisation is averaged over about 0.1 eV, and is negative since it favours the minority spin.", "This is the lowest state found from 18 collinear starts. The list's distances and energies, per Fe, are from rougher runs with fewer k-points, on the structure relaxed from parallel spins. One opposed order ends in a cell of another shape, which differs from this one by a strain of up to 16%, and lies 11.6 meV per Fe above this state. That isn't a coupling of the spins. The list leaves out further states, from +85 up."]}}